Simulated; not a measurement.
{"formula": "TbPtSb", "space_group": "F-43m", "property": "point defect", "of": {"defect": "interstitial H"}, "method": {"name": "r²SCAN supercell at one k-point, searched from several starting structures in PBEsol, corrected for its size, and set against HSE06's band edges", "program": "VASP 6.6.1, with our DFT code for the band edges and the permittivity, and pydefect 0.10.1 for the correction", "known_error": "Hydrogen's levels were 0.07 eV from measured ones on average in eight semiconductors; formation energies were 0.5 eV off for Schottky and Frenkel pairs, nearly all in halides, and a like calculation of neutral oxygen vacancies was 0.8 eV off."}, "notes": ["Charges from +1 to −1 were calculated, in a supercell of 48 atoms whose images lie 11.4 Å apart. There, at one mean-value k-point, away from Γ, VASP relaxed eleven defect structures with PBEsol, and then, with r²SCAN, the best at each charge that the defect held. A relaxation stops, often at its first step in the second functional, once it is predicted to gain under 4 meV more in the first or 8 meV in the second, and that gain is counted. One that runs out of steps may have up to 50 meV left. The size correction (after Kumagai and Oba) uses a static permittivity of 19.3. Across a direct gap of only 0.47 eV that permittivity may be too large, and so the correction too small.", "H₂ is taken as no richer than at 1000 K and 1 bar, and all else is at 0 K.", "Only its likeliest places were calculated, so a lower one may have been missed. Only the nearest neighbours are listed, so longer bonds may be left out.", "The remaining notes are on the crystal's structure and ground state.", "Tb is calculated as trivalent, with its 4f electrons held in the core, so their moment and levels are left out. Its PAW file is pslibrary's, regenerated with an added f projector that was set by agreement with VASP.", "The ground state's band edges weren't searched for again with spin–orbit coupling, so its gap with that may be too wide. The ground state's two gaps alone don't show whether spin–orbit coupling has inverted the bands.", "With spin–orbit coupling a gap in r²SCAN is usually too narrow, unless the bands are inverted, so it needn't be nearer the real one than the gap without.", "The ground state's values with spin–orbit coupling are our DFT code's without it, plus the changes that VASP finds in r²SCAN, since our DFT code can't add it with our PAW files that hold 4f electrons in the core."], "caution": "The crystal's structure or ground state is in some doubt; see the notes after the results.", "structure": {"cell": {"a": 6.59}, "sites": [["Tb", "4a", 0, 0, 0], ["Pt", "4c", 0.25, 0.25, 0.25], ["Sb", "4b", 0.5, 0.5, 0.5]], "relaxed_in": "r²SCAN", "starting_structure": "a calculated one from the Materials Project"}, "values": {"host_band_gap_eV": 0.81, "stable_charges": [1, -1], "transition_levels": [{"charges": "+1/-1", "above_valence_band_eV": 0.25, "below_conduction_band_eV": 0.56}], "formation_energy_with_fermi_level_at_valence_band_top_eV": {"+1": 1.53, "-1": 2.03}, "formation_energy_with_fermi_level_in_mid_gap_eV": 1.63, "growth_for_these_energies": {"favours_the_defect": "most", "chemical_potentials_from_elements_at_0_K_eV": {"H": -0.71}, "in_equilibrium_with": ["H₂ gas at 1000 K and 1 bar"]}}, "ground_state": {"method": "r²SCAN", "program": "our DFT code", "energy_above_hull_meV_per_atom": 0, "magnetic_order_without_4f_moments": "none"}, "notes_on_the_results": {"notes": ["Aligned by the mean electrostatic potential, HSE06's valence-band top lies 0.14 eV below r²SCAN's, and its conduction-band bottom 0.22 eV above r²SCAN's, whose gap is 0.45 eV with the supercell's settings. These values leave out spin–orbit coupling, which narrows the ground state's gap by 0.24 eV. The 4f electrons of Tb are held in the core, so any band edge, level or trapping that they would bring is left out. Unless it is said below, a deep level stays put while those edges move, so its depth changes by that edge's shift.", "The level (+1/−1) takes more than one electron at once (negative U), and there the charge 0 lies 0.24 eV higher by a hydrogen-like estimate.", "At a charge of +1, it has 1 Pt at 1.64 Å. At a charge of −1, it has 4 Tb at 2.66 to 2.71 Å and 4 Sb at 2.90 to 2.93 Å.", "The remaining notes are on the crystal's structure and ground state.", "Without spin–orbit coupling, a narrow gap in r²SCAN of a compound of Sb, Te, Hg or Tl can be too wide as well as too narrow."]}, "run_times": {"this_property": ["Our DFT code, r²SCAN single point (3 atoms, 5×5×5 k-mesh): 4 s on 4 vCPUs (Intel Xeon).", "Our DFT code, HSE06 single point (3 atoms, 6×6×6 k-mesh): 20 s on 16 vCPUs (Intel Xeon).", "Our DFT code, r²SCAN single point with band energies (3 atoms, 7×7×7 k-mesh, bands at 4 k-points): 6 s on 4 vCPUs (Intel Xeon).", "Our DFT code, r²SCAN DFPT Γ-point phonons, permittivity and Born charges with their ground state (3 atoms, 8×8×8 k-mesh, 10×10×10 non-uniform k-mesh for the field's response in a reduced basis): 2.0 min on 4 vCPUs (AMD EPYC).", "pydefect, finite-size charge corrections, 11 runs: 2 s each on 4 vCPUs (AMD EPYC), summing to 22 s.", "Its runs, timed or not, include those on the perfect crystal, and any on an element, but not those behind its hull of competing phases."]}}